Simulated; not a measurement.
{"formula": "Cd2Sn2SbAs3", "space_group": "C2", "property": "dielectric response", "method": {"name": "r²SCAN perturbation theory for the field, and r²SCAN+rVV10 finite displacements for the vibrations, at 0 K", "program": "dft", "known_error": "In our tests against measurements, in r²SCAN, electronic permittivities were typically 5% off (81 crystals)."}, "notes": ["HSE06, or a U, can also open a gap in a crystal that is really a metal, and an insulator's response then doesn't apply to it.", "The remaining notes are on the crystal's structure and ground state.", "The ground state's two gaps alone don't show whether spin–orbit coupling has inverted the bands."], "caution": "The crystal's structure or ground state is in some doubt; see the notes after the results.", "values": {"static_permittivity": null, "electronic_permittivity": null, "ionic_permittivity": null, "refractive_index": null, "principal_refractive_indices": null, "birefringence": null, "reflectance_below_the_gap": null, "electronic_polarisability_Å3_per_formula_unit": null, "static_permittivity_tensor": null, "electronic_permittivity_tensor": null, "born_charges_e": null, "infrared_active_frequencies_cm-1": null, "permittivity_that_each_adds": null, "other_optical_frequencies_cm-1": null, "highest_polar_longitudinal_frequency_cm-1": null}, "structure": {"cell": {"a": 13.642, "b": 6.202, "c": 6.239, "beta": 116.67}, "sites": [["Cd", "4c", 0.1316, 0, 0.8689], ["Sn", "4c", 0.1278, 0.4765, 0.3875], ["Sb", "2a", 0, 0.7406, 0], ["As", "2b", 0, 0.2362, 0.5], ["As", "4c", 0.2498, 0.7349, 0.7432]], "relaxed_in": "r²SCAN+rVV10", "starting_structure": "a calculated one from the Open Quantum Materials Database"}, "ground_state": {"method": "r²SCAN+rVV10", "program": "dft", "energy_above_hull_meV_per_atom": 11, "magnetic_order": "none"}, "notes_on_the_results": {"notes": ["No permittivity is given. In r²SCAN+rVV10 the crystal has no gap, so it screens a steady field completely.", "The crystal has no gap in r²SCAN+rVV10, and a separate run found one of 0.18 eV in HSE06. Band gap in HSE06, with spin–orbit coupling: 0.06 eV, against 0.18 eV without it.", "The remaining notes are on the crystal's structure and ground state.", "The ground state's bands, in r²SCAN+rVV10, touch or overlap only slightly, and that functional can close a real gap."]}}